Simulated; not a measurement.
{"formula": "CrSi2", "space_group": "P6_222", "property": "a calculation that gave no result", "of": "the cohesive energy, and the share of it that comes from correlation", "method": {"name": "AFQMC on cohesion, starting from the crystal as relaxed in r²SCAN", "program": "Our DFT code; VASP 6.6.1", "in_general": "Auxiliary-field quantum Monte Carlo (AFQMC), without a constraint, in a supercell of up to 168 electrons, carried to the infinite crystal by Hartree–Fock and the random-phase approximation (RPA). It leaves out vibrations and spin–orbit coupling. Our DFT code does the random walk, with harder atomic datasets than a ground state's, at their own cutoff. VASP gives Hartree–Fock and the RPA. Our own scripts choose the supercells, extrapolate in the basis and the k-mesh, and add the parts."}, "notes": ["Its times may leave out other runs that it had begun."], "structure": {"cell": {"a": 4.365, "c": 6.314}, "sites": [["Cr", "3c", 0.5, 0, 0], ["Si", "6i", 0.1662, 0.3324, 0]], "relaxed_in": "r²SCAN", "starting_structure": "a measured one from the Crystallography Open Database"}, "notes_on_the_results": {"notes": ["Our DFT code calculated the energy by auxiliary-field quantum Monte Carlo (AFQMC) for the structure that r²SCAN relaxed, in a supercell of 9 atoms at one k-point, with a basis made from PBEsol's orbitals. VASP carried it to the infinite crystal by the random-phase approximation (RPA) on Hartree–Fock orbitals. There is no value, since the walk, which has no constraint, lost its mean phase in this supercell, so that its energy may be off by more than its error. Its energies give a cohesive energy of 4.89 ± 0.19 eV per atom, which is too unsure to count as a value. On the same structure, Hartree–Fock gives −0.47 eV per atom, and with the RPA's correlation on its orbitals it gives 3.29."]}, "run_times": {"this_calculation": ["Our DFT code, PBEsol ground state (9 atoms, 32 k-points): 2 s on 4 vCPUs (AMD EPYC).", "Our DFT code, free-projection AFQMC energy with its PBEsol orbitals (9 atoms, 1 k-point, 42 correlated electrons, 137 orbitals, statistical error of 10.6 meV per atom): 3.4 min on 16 vCPUs (AMD EPYC).", "Our DFT code, free-projection AFQMC energy with its PBEsol orbitals (9 atoms, 1 k-point, 42 correlated electrons, 252 orbitals, statistical error of 14.0 meV per atom): 8.7 min on 32 vCPUs (AMD EPYC)."]}}